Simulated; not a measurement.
{"formula": "Mg6CrO8", "space_group": "Fm-3m", "property": "band gap", "method": {"name": "HSE06, without phonons or spin–orbit coupling", "program": "dft", "known_error": "In our tests on 44 magnetic insulators of 3d metals, HSE06 missed the measured gap, mostly an edge of absorption, by 0.7 eV on average, and was usually too wide."}, "notes": ["The least direct gap is taken within one spin.", "HSE06's band edges were sought on its k-mesh, at points where the ground state's bands lie at or near their edges, and where its own levels pointed to a narrower gap. So a place that symmetry doesn't fix is usually taken from those bands, and is only rough.", "Excitations within a partly filled d shell can absorb light far below this gap.", "Coordinates of k are in the reciprocal axes of the conventional cell.", "The remaining notes are on the crystal's structure and ground state.", "r²SCAN+U can choose the wrong magnetic order, or give one to a crystal that really has none."], "caution": "The crystal's structure or ground state is in some doubt; see the notes after the results.", "structure": {"cell": {"a": 8.378}, "sites": [["Mg", "24d", 0, 0.25, 0.25], ["Cr", "4a", 0, 0, 0], ["O", "8c", 0.25, 0.25, 0.25], ["O", "24e", 0.2294, 0, 0]], "relaxed_in": "r²SCAN+U (U = 1 eV on Cr)", "starting_structure": "a calculated one from the Alexandria database"}, "values": {"band_gap_eV": 2.84, "gap_type": "indirect", "valence_top_at": "X", "conduction_bottom_at": "L", "least_direct_gap_eV": 2.88, "least_direct_gap_at": "near k = (0.25, 0.25, 0.25)", "sizes_of_the_largest_moments_within_atomic_spheres_μB": {"Cr": 1.69}}, "ground_state": {"method": "r²SCAN+U", "program": "dft", "energy_above_hull_meV_per_atom": 26, "band_gap_eV": 0.97, "magnetic_order": "ferromagnetic", "kind_of_order_is_decided_in_this_method": false}, "notes_on_the_results": {"notes": ["Both edges belong to the majority spin.", "The remaining notes are on the crystal's structure and ground state.", "The magnetic order is undecided, since the lowest states are too close to rank with confidence.", "The gap depends on the order: in r²SCAN+U and on the same k-points, another state, with opposed spins and no net moment, has a gap that is 0.12 eV wider."]}, "run_times": {"this_property": ["HSE06 single point (15 atoms, 4×4×4 k-mesh, spin-polarised): 19 s on 16 vCPUs (AMD EPYC)."]}}